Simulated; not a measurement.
{"material": "amorphous Si₂N₂O", "defect": "Zr in place of Si", "method": "These results are calculated by density functional theory, in the hybrid HSE06 unless a key names another functional. The film is modelled by 6 periodic cells, with no surface, which were chosen from 32 for a low energy, a wide gap and few dangling bonds. First the learned potential PET-MAD-S 1.6 quenched 1 from the melt at about 60 K/ps, with springs to keep hot anions from pairing; learned NEP potentials quenched 5 from the melt at about 4 K/ps and a chosen density, with springs against gas molecules, and the learned PET-MAD-S 1.6 annealed those. r²SCAN then aged each by keeping whichever of over 100 local disturbances lowered it, and r²SCAN+rVV10 relaxed it to zero stress. Plain r²SCAN then relaxed its atoms once more. Each site is a random Si atom of a cell. The film only relaxes about the defect, and isn't melted or annealed with it, so an impurity that was there during growth may be bonded otherwise. Our plane-wave PAW DFT code relaxed each charge at fixed volume and spin, first in r²SCAN (500 eV) from distorted starts and from the neighbouring charges' structures, and then in HSE06 (450 eV) from the best of those, at the k-point (¼, ¼, ¼), with Γ too for the band edges. Spin–orbit coupling and zero-point motion are left out. Charged cells have Kumagai and Oba's correction, and vertical levels that of Gake et al., both in our own code, with the film's dielectric constants from perturbation theory in r²SCAN, at Γ in one to three of its cells.", "known_error": "In our tests, mostly on vacancies, H and main-group guests in oxides and nitrides, a site's thermodynamic level in HSE06 moved by 0.05 eV in VASP at the same structures (root mean square), by 0.2 in a cell four times as large, and by 0.2 with 60% more starts, which moved a mean of six sites by 0.1. Most hardly moved, and a few by 1 eV or more. Those starts moved HSE06's vertical levels by 0.4 eV, and formation energies in both HSE06 and r²SCAN by 0.2, apart from two sites in Si₃N₄. Where we compared them, HSE06's gaps of such cells lay from about 1.5 eV under measured ones (SiO₂ and AlN) to about 1 over (Nb₂O₅), so whether a level near an edge is in a real film's gap isn't settled.", "check_against_measurements": "We found no measured level of an identified defect in an amorphous nitride. In HSE06, eleven vertical levels in amorphous oxides were 0.9 eV from measured absorption, photoemission and detrapping energies (root mean square), which misses our bar of 0.6, though an absorption also has the attraction that these leave out. The error in a change was 1.2 eV, against 2.1 for predicting none. HSE06's thermodynamic levels in two silicate glasses failed against redox potentials in melts: under 80% of pairs were in order, and changes were worse than predicting none. A melt compensates each charge and these cells don't, and the errors follow the defect's charge, by about 1 eV for each unit.", "definitions": "A level is the Fermi level at which two relaxed charges are equal in energy, whatever barrier lies between them. A vertical level keeps the atoms of its first charge, and has no attraction between electron and hole. Each method's edges are its own highest filled and lowest empty levels of the same cell with nothing added. They can be tail states, and they and the film's own traps can lie on the miscoordinated atoms that a fast quench leaves. U is the level at which a charge gains an electron less that at which it loses one. It is given only at sites where every carrier is on or beside the defect, and the spin on the Zr changes in both steps with no bond between anions made or broken, so its mean needn't be the difference of the mean levels. A carrier counts as spread if under about half of it lies in a sphere of 15 atoms' volume. So small a cell can't hold a shallow, hydrogen-like state. A state with no unpaired electron is spin-restricted. Each method has its own state of each charge, which is the lowest that it found, except that one with a spread carrier has to be 0.7 eV lower to count, and one with a carrier trapped elsewhere 0.5 eV. Charges that weren't tried can be lower, as the film itself can trap further carriers. A bond is any contact within 0.45 Å of the covalent radii's sum that no third atom bridges at over 80°. Formation energies have the Fermi level at the method's own valence edge, and exchange atoms with ω-Zr and Si. They leave out what the glass itself gained, where undoing the defect shows a gain. If the Zr held all the change, its formal valence would be the charge plus 4. An atom's spin or share is that in its Voronoi cell.", "charges_tried": ["+1", "0", "−1"], "site": "1 of 6", "place_angstrom": [6.31, 0.56, 1.16], "bonds_of_the_Si_that_was_there_in_r2scan": "O at 1.62, O at 1.62, O at 1.63, N at 1.75 Å", "the_host_cells_atoms_by_number_of_bonds_in_r2scan": {"N": {"3": 44}, "O": {"2": 22}, "Si": {"4": 44}}, "structure_before_relaxing_made_from_the_r2scan_host": {"lattice_angstrom": [[11.022, -0.137, 0.061], [-0.137, 10.921, 0.035], [0.061, 0.035, 10.791]], "positions_angstrom": {"N1": [3.45, 0.89, 3.95], "N2": [7.99, 3.3, 9.17], "N3": [1.53, 9.65, 4.34], "N4": [6.12, 5.06, 7.89], "N5": [3.49, 0.44, 9.02], "N6": [10.26, 2.83, 3.14], "N7": [5.55, 7.4, 6.23], "N8": [6.37, 1.04, 4.39], "N9": [5.03, 4.61, 10.49], "N10": [3.64, 9.05, 10.58], "N11": [4.93, 0.68, 6.58], "N12": [4.88, 2.7, 8.5], "N13": [4.54, 2.79, 2.05], "N14": [6.62, 2.12, 0.44], "N15": [1.38, 8.79, 1.58], "N16": [0.16, 9.2, 6.72], "N17": [6.08, 4.74, 2.17], "N18": [4.64, 6.94, 9.14], "N19": [0.5, 1.02, 10.42], "N20": [4.67, 9.4, 4.94], "N21": [1.73, 7.89, 9.53], "N22": [10.86, 1.03, 7.78], "N23": [0.22, 6.28, 5.93], "N24": [6.95, 2.76, 6.6], "N25": [2.53, 2.38, 7.16], "N26": [7.3, 9.43, 4.46], "N27": [10.36, 9.59, 9.31], "N28": [8.84, 5.11, 7.34], "N29": [10.56, 7.89, 3.03], "N30": [3.05, 0.75, 0.91], "N31": [2.53, 7.8, 6.18], "N32": [8.3, 6.75, 2.13], "N33": [10.37, 7.36, 0.24], "N34": [9.1, 0.98, 10.05], "N35": [9.21, 7.87, 5.26], "N36": [0.75, 1.43, 5.12], "N37": [8.6, 5.72, 10.04], "N38": [2.05, 6.96, 3.7], "N39": [0.64, 3.85, 7.04], "N40": [9.26, 0.19, 4.24], "N41": [9.79, 4.44, 0.94], "N42": [3.1, 6.57, 0.95], "N43": [4.09, 9.12, 7.78], "N44": [10.11, 7.2, 8.21], "O45": [8.88, 10.09, 6.84], "O46": [9.87, 9.85, 1.2], "O47": [10.54, 3.34, 9.5], "O48": [2.37, 10.61, 6.56], "O49": [6.84, 0.93, 8.58], "O50": [6.06, 7.17, 3.55], "O51": [3.49, 4.93, 3.18], "O52": [5.25, 3.57, 4.64], "O53": [3.29, 4.76, 8.22], "O54": [2.64, 5.07, 5.75], "O55": [0.96, 5.16, 2.22], "O56": [7.74, 3.3, 3.99], "O57": [2.48, 2.73, 9.91], "O58": [1.22, 2.88, 1.32], "O59": [0.76, 0.7, 2.84], "O60": [7.61, 0.08, 2.02], "O61": [5.17, 0.2, 2.26], "O62": [9.73, 3.52, 5.61], "O63": [5.55, 10.76, 10.72], "O64": [5.86, 6.99, 0.84], "O65": [9.43, 5.41, 3.97], "O66": [7.38, 7.38, 8.23], "Si67": [5.92, 6.76, 7.84], "Si68": [9.25, 3.81, 4.11], "Si69": [10.39, 4.69, 6.56], "Si70": [5.65, 3.52, 0.91], "Si71": [5.9, 1.73, 7.52], "Si72": [6.59, 2.67, 4.93], "Si73": [6.59, 6.4, 2.18], "Si74": [4.82, 4.06, 3.15], "Si75": [1.79, 0.45, 4.12], "Si76": [10.37, 7.54, 6.53], "Si77": [-0.01, 8.1, 9.4], "Si78": [3.89, 10.71, 10.58], "Si79": [7.62, 0.06, 3.66], "Si80": [3.29, 2.1, 8.67], "Si81": [8.79, 9.6, 5.28], "Si82": [3.92, 1.23, 2.32], "Si83": [9.26, 6.14, 0.75], "Si84": [4.81, 4.37, 8.78], "Si85": [4.87, 0.24, 4.88], "Si86": [9.22, 4.12, 10.12], "Si87": [6.03, 8.3, 4.73], "Si88": [10.08, 10.69, 10.61], "Si89": [1.87, 6.44, 5.35], "Si90": [4.15, 8.36, 6.25], "Si91": [1.65, 9.28, 5.99], "Si92": [9.28, 7.0, 3.66], "Si93": [0.86, 2.12, 6.69], "Si94": [7.5, 4.04, 7.65], "Si95": [10.61, 1.26, 3.86], "Si96": [2.34, 4.12, 7.06], "Si97": [3.67, 10.72, 7.55], "Si98": [4.69, 6.29, 10.82], "Si99": [10.53, 1.73, 9.34], "Si100": [10.69, 8.48, 1.47], "Si101": [2.33, 8.04, 0.41], "Si102": [8.66, 6.42, 8.5], "Si103": [7.6, 1.76, 9.76], "Si104": [0.05, 3.86, 1.82], "Si105": [10.28, 10.24, 7.7], "Si106": [1.23, 8.39, 3.25], "Si107": [1.76, 1.75, 0.3], "Si108": [2.42, 5.86, 2.42], "Si109": [3.47, 8.23, 9.07], "Zr110": [6.31, 0.56, 1.16]}}, "gap_in_hse06_ev": 5.14, "gap_in_r2scan_ev": 4.16, "levels": [{"charges": "+1/0", "above_valence_edge_in_hse06_ev": 0.58, "below_conduction_edge_in_hse06_ev": 4.55, "above_valence_edge_in_r2scan_ev": 0.09, "notes_on_hse06": ["Here a carrier lies mainly on the film's atoms beyond the defect's first neighbours at charge +1, in a trap that the film has anyway or that the defect made."]}, {"charges": "0/−1", "above_valence_edge_in_hse06_ev": 3.78, "below_conduction_edge_in_hse06_ev": 1.36, "above_valence_edge_in_r2scan_ev": 3.0}], "vertical_levels": [{"from_charge": "0", "to_charge": "−1", "above_valence_edge_in_hse06_ev": 5.2, "below_conduction_edge_in_hse06_ev": -0.07, "notes_on_hse06": ["Here it lies within the conduction band."]}, {"from_charge": "−1", "to_charge": "0", "above_valence_edge_in_hse06_ev": 1.51, "below_conduction_edge_in_hse06_ev": 3.62}], "states_in_hse06": [{"charge": "+1", "unpaired_electrons": 1, "carriers": "some trapped elsewhere in the film", "lowest_of_the_charges_tried_at_fermi_levels": "below 0.58 eV", "formation_energy_in_r2scan_ev": -0.51, "correction_included_in_hse06_ev": 0.44, "bonds_of_the_added_Zr": "O at 1.92, O at 1.93, N at 2.10, O at 2.13, N at 2.32, N at 2.86 Å", "atoms_with_most_spin": [{"atom": "N2", "spin": 0.69, "from_the_added_atom_angstrom": 3.7, "bonds": "Si at 1.81, Si at 1.84, Si at 1.94 Å"}, {"atom": "N14", "spin": 0.15, "from_the_added_atom_angstrom": 2.1, "bonds": "Si at 1.69, Si at 1.80, Zr at 2.10 Å"}], "unpaired_electrons_tried_in_either_method": [1], "starts": {"HSE06": 3, "r²SCAN": 15}, "largest_force_ev_per_angstrom": 0.015, "relaxed_positions_of_atoms_that_moved_over_0.15_angstrom": {"N1": [3.52, 0.83, 3.71], "N2": [7.77, 3.03, 8.98], "N8": [6.3, 1.05, 4.18], "N9": [5.03, 4.76, 10.45], "N11": [4.74, 0.79, 6.43], "N13": [4.92, 2.7, 1.88], "N14": [7.34, 3.14, 0.56], "N17": [5.92, 5.01, 2.22], "N19": [0.37, 1.12, 10.39], "N24": [6.81, 2.87, 6.4], "N26": [7.32, 9.51, 4.69], "N27": [10.57, 9.52, 9.29], "N30": [2.76, 0.87, 0.9], "N34": [9.09, 0.71, 9.73], "N36": [0.9, 1.46, 5.08], "N37": [8.44, 5.59, 10.11], "N40": [9.34, 0.22, 4.49], "O45": [8.89, 9.98, 7.02], "O47": [10.1, 3.24, 9.57], "O49": [6.89, 0.72, 7.88], "O50": [6.09, 7.36, 3.56], "O51": [3.28, 4.63, 2.95], "O52": [5.14, 3.53, 4.49], "O58": [1.14, 3.0, 1.29], "O60": [7.9, 0.1, 2.26], "O61": [4.92, 0.12, 1.33], "O63": [6.38, 11.63, 10.37], "O64": [5.87, 7.15, 0.82], "Si70": [5.88, 3.95, 0.85], "Si71": [5.81, 1.79, 7.3], "Si72": [6.51, 2.7, 4.75], "Si73": [6.58, 6.62, 2.2], "Si78": [3.72, 10.81, 10.76], "Si79": [7.74, 0.06, 3.86], "Si81": [8.85, 9.56, 5.44], "Si82": [3.91, 1.25, 2.08], "Si86": [8.76, 3.88, 10.42], "Si94": [7.41, 4.04, 7.52], "Si99": [10.43, 1.71, 9.24], "Si103": [7.57, 1.22, 9.24], "Si107": [1.59, 1.9, 0.25], "Zr110": [6.69, 1.3, 1.36]}}, {"charge": "0", "unpaired_electrons": 0, "lowest_of_the_charges_tried_at_fermi_levels": "above 0.58 eV and below 3.78 eV", "formation_energy_in_r2scan_ev": -0.42, "bonds_of_the_added_Zr": "O at 1.91, O at 1.94, N at 2.06, O at 2.16, N at 2.32, N at 2.88 Å", "other_minima": [{"uncorrected_energy_over_this_in_hse06_ev": 0.28, "unpaired_electrons": 0}], "unpaired_electrons_tried_in_either_method": [0], "starts": {"HSE06": 2, "r²SCAN": 8}, "largest_force_ev_per_angstrom": 0.036, "relaxed_positions_of_atoms_that_moved_over_0.15_angstrom": {"N1": [3.51, 0.83, 3.71], "N2": [7.82, 3.01, 8.94], "N8": [6.3, 1.06, 4.19], "N11": [4.74, 0.79, 6.44], "N13": [4.92, 2.7, 1.89], "N14": [7.37, 3.14, 0.67], "N17": [5.9, 5.02, 2.23], "N24": [6.81, 2.86, 6.41], "N26": [7.32, 9.51, 4.7], "N27": [10.56, 9.51, 9.29], "N30": [2.76, 0.88, 0.91], "N34": [9.08, 0.71, 9.75], "N36": [0.89, 1.46, 5.08], "N37": [8.44, 5.58, 10.09], "N40": [9.34, 0.22, 4.49], "O45": [8.89, 9.98, 7.02], "O47": [10.18, 3.25, 9.66], "O49": [6.88, 0.71, 7.9], "O50": [6.09, 7.38, 3.56], "O51": [3.27, 4.62, 2.96], "O52": [5.13, 3.54, 4.49], "O58": [1.13, 3.0, 1.29], "O60": [7.89, 0.08, 2.26], "O61": [4.91, 0.12, 1.32], "O63": [6.39, 11.7, 10.37], "O64": [5.87, 7.15, 0.82], "Si70": [5.91, 3.95, 0.87], "Si71": [5.82, 1.78, 7.32], "Si72": [6.51, 2.71, 4.78], "Si73": [6.57, 6.62, 2.2], "Si78": [3.71, 10.82, 10.77], "Si79": [7.73, 0.06, 3.86], "Si81": [8.85, 9.57, 5.44], "Si82": [3.91, 1.25, 2.09], "Si86": [8.73, 3.85, 10.38], "Si99": [10.41, 1.72, 9.26], "Si103": [7.59, 1.31, 9.22], "Si107": [1.58, 1.9, 0.25], "Zr110": [6.71, 1.32, 1.35]}}, {"charge": "−1", "unpaired_electrons": 1, "carriers": "on or beside the defect", "lowest_of_the_charges_tried_at_fermi_levels": "above 3.78 eV", "formation_energy_in_r2scan_ev": 2.59, "correction_included_in_hse06_ev": 0.08, "bonds_of_the_added_Zr": "O at 1.95, O at 2.00, O at 2.07, N at 2.15, N at 2.40, Si at 2.77 Å", "atoms_with_most_spin": [{"atom": "Si103", "spin": 0.38, "from_the_added_atom_angstrom": 2.8, "bonds": "O at 1.61, N at 1.70, N at 1.70, Zr at 2.77 Å"}, {"atom": "Zr110", "spin": 0.24}], "unpaired_electrons_tried_in_either_method": [1], "starts": {"HSE06": 1, "r²SCAN": 9}, "largest_force_ev_per_angstrom": 0.013, "relaxed_positions_of_atoms_that_moved_over_0.15_angstrom": {"N2": [7.92, 3.06, 8.92], "N5": [3.3, 0.46, 8.96], "N11": [4.78, 0.75, 6.49], "N13": [4.94, 2.66, 1.9], "N14": [7.35, 3.05, 0.6], "N17": [5.94, 4.97, 2.23], "N24": [6.81, 2.82, 6.49], "N26": [7.33, 9.49, 4.63], "N27": [10.55, 9.5, 9.31], "N34": [9.12, 0.69, 9.81], "N37": [8.46, 5.57, 10.1], "N40": [9.32, 0.22, 4.45], "N41": [9.71, 4.43, 1.06], "O45": [8.92, 10.01, 6.99], "O47": [10.23, 3.22, 9.74], "O49": [6.83, 0.72, 8.16], "O50": [6.08, 7.33, 3.56], "O51": [3.33, 4.63, 2.96], "O60": [7.9, 0.16, 2.22], "O61": [5.18, 0.02, 2.16], "O63": [5.36, 11.31, 10.5], "Si70": [5.91, 3.87, 0.88], "Si73": [6.58, 6.58, 2.2], "Si78": [3.82, 10.84, 10.53], "Si79": [7.7, 0.09, 3.81], "Si82": [4.03, 1.13, 2.22], "Si86": [8.75, 3.83, 10.41], "Si103": [7.66, 1.43, 9.34], "Zr110": [6.6, 1.11, 1.12]}}]}